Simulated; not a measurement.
{"formula": "RbPaSeS2", "space_group": "P4/mmm", "property": "effective masses", "method": {"name": "r²SCAN+rVV10 without spin–orbit coupling or phonons, as the bare bands' conductivity masses, averaged over each edge's carriers at 300 K", "program": "The DFT code and BoltzTraP2 26.3.1"}, "notes": ["A carrier's mass is the harmonic mean over directions.", "The distance to the next band is the least at one k-point, among the states within 0.1 eV of the edge.", "Spin–orbit coupling splits a degenerate valence top, and can make the holes' density-of-states mass lighter.", "In reality an actinide's 5f bands are much changed by spin–orbit coupling and by correlation, which are left out, so the figures for any edge that is made of them are only a rough guide.", "The remaining notes are on the crystal's structure and ground state.", "Few compounds of Pa have been made, so a missing competing phase is likelier than usual.", "The gap in r²SCAN+rVV10 is typically 20 to 30% too narrow, by our tests.", "With spin–orbit coupling a gap in r²SCAN+rVV10 is usually too narrow, so it needn't be nearer the real one than the gap without."], "caution": "Some of these results are doubtful; see the notes after them.", "structure": {"cell": {"a": 5.226, "c": 5.499}, "sites": [["Rb", "1a", 0, 0, 0], ["Pa", "1d", 0.5, 0.5, 0.5], ["Se", "1c", 0.5, 0.5, 0], ["S", "2e", 0, 0.5, 0.5]], "relaxed_in": "r²SCAN+rVV10", "starting_structure": "a calculated one from the Alexandria database"}, "values": {"electron_mass_mₑ": 4.3, "electron_masses_by_direction_mₑ": {"in the ab plane": 3.8, "along c": 5.8}, "electron_density_of_states_mass_mₑ": 7.9, "effective_density_of_conduction_states_at_300_K_per_cm3": 5.5e+20, "conduction_bottom_at": "A", "distance_to_the_next_conduction_band_eV": 0.0, "hole_mass_mₑ": 0.57, "hole_masses_by_direction_mₑ": {"in the ab plane": 0.88, "along c": 0.33}, "hole_density_of_states_mass_mₑ": 1.9, "effective_density_of_valence_states_at_300_K_per_cm3": 6.4e+19, "valence_top_at": "A", "distance_to_the_next_valence_band_eV": 0.0}, "ground_state": {"method": "r²SCAN+rVV10", "program": "dft", "energy_above_hull_meV_per_atom": 5, "magnetic_order": "none"}, "notes_on_the_results": {"notes": ["Two bands meet at the conduction bottom, to within 5 meV.", "Two bands meet at the valence top, to within 5 meV."], "on_the_method": {"known_error": "We have no test on bands as narrow as its electrons', whose masses depend strongly on the functional, and whose real carriers often hop as small polarons."}}, "run_times": {"this_property": ["r²SCAN+rVV10 single point with band energies, 2 runs (5 atoms, 54 k-points): 8 s (bands at 45 k-points) and 22 s (bands at 212 k-points) on 4 vCPUs (Intel Xeon).", "r²SCAN+rVV10 single point with band energies, 4 runs (5 atoms, 54 k-points): from 6 s (bands at 248 k-points) to 8 s (bands at 320 k-points) on 16 vCPUs (AMD EPYC), summing to 27 s.", "BoltzTraP2, band interpolation and Boltzmann transport (5 atoms, 10 bands, 734 irreducible k-points): 34 s on 4 vCPUs (AMD EPYC).", "Together these used 11 vCPU-minutes."]}}